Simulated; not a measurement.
{"formula": "Na3AcPu2S6", "space_group": "C2/m", "property": "effective masses", "method": {"name": "r²SCAN without spin–orbit coupling or phonons, as the bare bands' conductivity masses, averaged over each edge's carriers at 300 K", "program": "The DFT code and BoltzTraP2 26.3.1"}, "notes": ["A carrier's mass is the harmonic mean over directions.", "The distance to the next band is the least at one k-point, among the states within 0.1 eV of the edge.", "The masses are averaged over magnetic domains.", "The moments are held in their order, which a real crystal may have lost at 300 K. Another order, even of nearly the same energy, can halve or double a heavy mass.", "Values are capped at 50 mₑ. A heavier mass is only rough, and the interpolation's noise can make it far too light.", "The magnetic cell is 4 times as large as the crystal's primitive cell. That folds the bands, so the next band can be the same one, brought from another wavevector.", "In reality an actinide's 5f bands are much changed by spin–orbit coupling and by correlation, which are left out, so the figures for any edge that is made of them are only a rough guide.", "The remaining notes are on the crystal's structure and ground state.", "A partly filled 5f shell has several states in r²SCAN, and a calculation can end in one that is up to 0.1 eV per atom above the lowest, with another gap and another ranking of the magnetic orders.", "r²SCAN puts the filled 5f levels of plutonium too high and the empty ones too low, so the real gap may be much wider than r²SCAN's.", "With spin–orbit coupling a gap in r²SCAN is usually too narrow, so it needn't be nearer the real one than the gap without.", "r²SCAN can choose the wrong magnetic order, or give one to a crystal that really has none."], "caution": "Some of these results are doubtful; see the notes after them.", "structure": {"cell": {"a": 7.251, "b": 12.562, "c": 7.048, "beta": 110.12}, "sites": [["Na", "2a", 0, 0, 0], ["Na", "4g", 0, 0.3317, 0], ["Ac", "2d", 0, 0.5, 0.5], ["Pu", "4h", 0, 0.1667, 0.5], ["S", "4i", 0.2309, 0, 0.7368], ["S", "8j", 0.2479, 0.1742, 0.2665]], "relaxed_in": "r²SCAN", "starting_structure": "a calculated one from the Alexandria database"}, "values": {"electron_mass_mₑ": 49, "electron_masses_by_direction_mₑ": {"at 3° from a": 25, "along b": "over 50", "at 3° from the normal to the ab plane": "over 50"}, "electron_density_of_states_mass_mₑ": 18, "effective_density_of_conduction_states_at_300_K_per_cm3": 1.9e+21, "distance_to_the_next_conduction_band_of_its_spin_eV": 0.0, "hole_mass_mₑ": "over 50", "hole_masses_by_direction_mₑ": {"along a": "over 50", "along b": "over 50", "normal to the ab plane": "over 50"}, "hole_density_of_states_mass_mₑ": 23, "effective_density_of_valence_states_at_300_K_per_cm3": 2.7e+21, "distance_to_the_next_valence_band_of_its_spin_eV": 0.0}, "ground_state": {"method": "r²SCAN", "program": "dft", "energy_above_hull_meV_per_atom": 10, "magnetic_order": "antiferromagnetic"}, "notes_on_the_results": {"notes": ["Electrons: 25.0 mₑ at 3° from a, 58 along b and 220 at 3° from the normal to the ab plane, with a harmonic mean of 48.5. Their density-of-states mass, with all bands and valleys, is 18.1 mₑ. At the edge's own wavevector, the next band of its spin lies 0.02 eV higher. Among the states within 0.1 eV of the edge, that vertical distance falls to zero.", "Holes: 96 mₑ along a, 260 along b and 2300 normal to the ab plane, with a harmonic mean of 200. Their density-of-states mass, with all bands and valleys, is 22.7 mₑ. At the edge's own wavevector, the next band of its spin lies 0.02 eV lower. Among the states within 0.1 eV of the edge, that vertical distance falls to zero.", "HSE06 puts a band edge in another valley, so the masses may differ from these.", "The gap of these bands, 0.93 eV, is well under HSE06's, 2.76, so their edges may be other states than the real ones, or have other shapes.", "The remaining notes are on the crystal's structure and ground state.", "The ground state's moments on plutonium are the spins alone, without the orbital moments that spin–orbit coupling brings. The real moments on plutonium, and their order, may be quite different, or they may vanish.", "In its magnetic order, a distortion shifts atoms by up to 0.02 Å, which is averaged out in the structure that is given.", "The ground state's band edges weren't searched for again with spin–orbit coupling, so its gap with that may be too wide."], "on_the_method": {"known_error": "We have no test on magnets or on bands as narrow as its electrons' and holes', whose masses depend strongly on the functional, and whose real carriers often hop as small polarons."}}, "run_times": {"this_property": ["r²SCAN single point with band energies, 7 runs (48 atoms, 48 k-points, spin-polarised): from 15 min to 42 min (both of those: bands at 160 k-points) on 16 vCPUs, summing to 2.7 h.", "BoltzTraP2, band interpolation and Boltzmann transport (48 atoms, 40 bands, 170 irreducible k-points): 6 s on 4 vCPUs (AMD EPYC).", "Together these used 43 vCPU-hours."]}}